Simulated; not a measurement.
{"formula": "K4U3O8(AsO4)2", "space_group": "P2_1/c", "property": "orbital make-up of the electronic states", "method": {"name": "r²SCAN, with Löwdin's projections of the states", "program": "our DFT code", "known_error": "In our tests on 61 crystals, our DFT code and VASP agreed within 0.05 eV on a centre and 1 point on a share nine times in ten, but another choice of orbitals often changes a share by 10 to 60% of itself, and typically moves a centre by 0.1 eV, or by 0.3 for an early metal's d and 0.7 for a metal's p."}, "notes": ["Our DFT code projects the states on free atoms' orbitals, made orthogonal by Löwdin's method, and our own script averages over energy, so counts and shares are approximate.", "A shell's centre is the mean energy of the middle 80% of its filled states, over all its element's atoms, and its marks are the means around their 10% and 90% points. Its count includes its share of the bonds, so a formally empty shell has one too.", "What a shell has below the lowest energy that is counted, as in the 2s bands of N, O and F, is left out, so its count can be short.", "Energies are from the valence-band top, and states are counted down to −12 eV, or −17 for K 3p and As 4s. A shell may have gaps between its marks, so its centre is a mean and needn't be a level. Weight in a distant band can pull a mark far out, and the centre too.", "In reality the 5f states of U are much changed by spin–orbit coupling and by correlation, which are left out, so their figures are only a rough guide.", "The shares of the highest filled and the lowest empty state are means over any states that are degenerate with them. Those within 0.3 eV can differ, since a flatter band nearby can outweigh that state.", "The rest of the states lies in shells that aren't named, such as most elements' outer s, or in no orbital, as between the atoms. Most metals' empty p shells aren't projected on, so their neighbours' counts and shares take in part of that weight.", "The d shell of U is wide enough to take in part of the neighbours' states, so its weight in the filled states can be too high.", "The remaining notes are on the crystal's structure and ground state.", "Where empty 5f levels set the gap, that in r²SCAN can be far narrower than a hybrid functional's, and we haven't tested it against measurement.", "With spin–orbit coupling a gap in r²SCAN is usually too narrow, so it needn't be nearer the real one than the gap without."], "caution": "The crystal's structure or ground state is in some doubt; see the notes after the results.", "structure": {"cell": {"a": 6.822, "b": 17.425, "c": 7.128, "beta": 99.15}, "sites": [["K", "4e", 0.3301, 0.1979, 0.2257], ["K", "4e", 0.4629, 0.0516, 0.7428], ["U", "2a", 0, 0, 0], ["U", "4e", 0.0714, 0.603, 0.0172], ["As", "4e", 0.2023, 0.6811, 0.5304], ["O", "4e", 0.0214, 0.003, 0.6864], ["O", "4e", 0.0819, 0.7351, 0.0284], ["O", "4e", 0.0823, 0.6272, 0.3459], ["O", "4e", 0.1404, 0.6209, 0.7009], ["O", "4e", 0.1936, 0.126, 0.5189], ["O", "4e", 0.2548, 0.0348, 0.0444], ["O", "4e", 0.3396, 0.5856, 0.0675], ["O", "4e", 0.4458, 0.6891, 0.5445]], "relaxed_in": "r²SCAN", "starting_structure": "a measured one from the Crystallography Open Database"}, "values": {"filled_shells": {"K 3p": {"electrons_per_atom": 6.0, "centre_eV": -11.33, "lower_mark_eV": -11.6, "upper_mark_eV": -11.0}, "U 6d": {"electrons_per_atom": 1.7, "centre_eV": -3.29, "lower_mark_eV": -5.1, "upper_mark_eV": -2.1}, "U 5f": {"electrons_per_atom": 2.5, "centre_eV": -1.8, "lower_mark_eV": -3.1, "upper_mark_eV": -0.5}, "As 4s": {"electrons_per_atom": 0.5, "centre_eV": -8.07, "lower_mark_eV": -8.6, "upper_mark_eV": -7.0}, "As 4p": {"electrons_per_atom": 1.2, "centre_eV": -4.51, "lower_mark_eV": -5.2, "upper_mark_eV": -2.2}, "O 2p": {"electrons_per_atom": 4.7, "centre_eV": -2.21, "lower_mark_eV": -4.6, "upper_mark_eV": -0.6}}, "shares_within_0.3_eV_of_the_valence_band_top_percent": {"O 2p": 73, "U 5f": 19, "the rest": 8}, "shares_within_0.3_eV_of_the_conduction_band_bottom_percent": {"U 5f": 97, "O 2p": 2, "the rest": 1}, "shares_of_the_highest_filled_state_percent": {"O 2p": 67, "U 5f": 24, "the rest": 9}, "shares_of_the_lowest_empty_state_percent": {"U 5f": 98, "O 2p": 1}}, "ground_state": {"method": "r²SCAN", "program": "our DFT code", "energy_above_hull_meV_per_atom": 0, "magnetic_order": "none"}, "notes_on_the_results": {"notes": ["The highest energy at which K 3p holds most of the states is −10.84 eV, and the next band begins 2.50 eV above that.", "The remaining notes are on the crystal's structure and ground state.", "The ground state's band edges weren't searched for again with spin–orbit coupling, so its gap with that may be too wide."]}, "run_times": {"this_property": ["Our DFT code, r²SCAN single point with density of states (50 atoms, 48 k-points, 288-point k-mesh for the density of states): 6.2 min on 16 vCPUs (AMD EPYC)."]}}